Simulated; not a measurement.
{"material": "amorphous SiO₂/largely crystalline HfO₂ with an oxide layer of 75% Sr and 25% Li", "family": "dipole layers between amorphous silica and largely crystalline hafnia", "design": {"dopant": "Sr", "codopant": "Li", "share": 25}, "added_cations_1e14_per_cm2": {"Li": 1.81, "Sr": 5.44}, "method": "Learned potentials made this structure. NEP89 quenched the two films, and PET-MAD relaxed them, and then, with every mass set to 25 u, melted the middle of the stack at 5000 K, held it at 3200 K for 4.5 ps, cooled it to 1400 K in 9 ps and then to 100 K, and relaxed it. r²SCAN at 500 eV (PAW, Γ point, dipole correction) then relaxed it for up to 12 steps, towards 0.12 eV/Å. Atoms tagged 0 stayed where the potentials put them, and those tagged 2 moved as one body. The undoped stacks' and crystalline oxides' values were calculated beforehand in the DFT code, with the same PAW files. A threshold shift is the vacuum step of a blank, which is the same stack with a layer of HfO₂, less this stack's.", "check_against_measurements": "This method missed its check: for six elements, differences between mean shifts were 0.32 V off, where 0.25 was allowed and predicting no change gives 0.44. That supports a large change's direction, and not its size. The other quantities are unchecked. No measured shift was compared for Li. Measured with Sr alone, in other stacks: the most negative of five caps of unknown dose (Kirsch et al., Applied Physics Letters, 2008), whose shifts were 0.25 to 0.6 V in size (Sivasubramani et al., VLSI Symposium 2007).", "limits": "There is no silicon channel, gate metal or fixed charge, and the layer was put at the interface by hand. The potentials have no explicit long-range electrostatics. PET-MAD's energies favour large dipoles more than r²SCAN's do, so it probably exaggerates differences between layers. The slab's free faces can set its gap. The melt's height is fixed by an assumed volume for each oxide, which the added thickness mostly repeats.", "note": "This is one small glass. Its step scatters from glass to glass by 0.6 to 1.2 V, depending on the layer, so only the mean of many is a prediction. A state's shares are as the DFT code divides it among the atoms, and another division would give other shares.", "zero_of_the_shifts": "The blank only adds HfO₂ to HfO₂, which should shift nothing, yet its vacuum step lies 0.26 ± 0.05 V from that of the stack with no layer, for an unknown cause. So the zero of these shifts is unsure by about that much, and those from the blank were mostly more negative than the measured ones.", "threshold_shift_of_all_cells_V": {"mean": -1.219, "standard_error": 0.075, "cells": 128, "mean_from_the_stack_with_no_layer": -0.954}, "r2SCAN": {"vacuum_step_hafnia_less_silica_eV": -0.419, "slab_gap_eV": 4.037, "highest_filled_state_shares": {"O": 0.94, "Si": 0.01, "Hf": 0.04, "Sr": 0.01, "Li": 0.0}, "lowest_empty_state_shares": {"O": 0.4, "Si": 0.0, "Hf": 0.6, "Sr": 0.0, "Li": 0.0}, "threshold_shift_V": -0.55, "largest_force_left_eV_per_angstrom": 0.145, "dopants": {"Li": {"effective_coordination_number": 2.41, "oxygen_bond_angstrom": 2.005, "share_of_its_oxygens_on_Si": 0.5, "share_of_its_oxygens_on_Hf": 0.75}, "Sr": {"effective_coordination_number": 5.66, "oxygen_bond_angstrom": 2.516, "share_of_its_oxygens_on_Si": 0.7, "share_of_its_oxygens_on_Hf": 0.3}}, "Si_O_Si_bridges": 42, "oxygens_on_one_Si": 12, "O_O_bonds": 0}, "structure_from_the_learned_potentials": {"cell_angstrom": [10.5, 10.5, 29.0], "elements": "O O O Si O O Si O O Si Si Si O O Si Si O Si O Si O Si Si Si O O Si O Si O O O Si Si O O Si O O Si O O Si O O O O O O O O O O Si O Si Si O O Si O O O O O O O O Si O O O O Hf Hf O O O O O O O O Hf Hf O O Hf O O O Hf O O O O Hf Hf O O O O Hf O Hf O O O Hf O Hf Hf O O O O O Hf Hf Hf O O O Hf Hf O O Hf O Hf O O O Hf O Hf O O O O Hf O Hf O Sr Sr Li O O O O Sr O O Li Sr O Sr Sr", "tags": "011011110011110001000010000011011101011110111101000011001110011110001010212112212221211212111111112222111222212212111221122122111222221121122211111111111111111", "positions_angstrom": [[9.99, 1.163, 5.497], [7.758, 4.026, 10.576], [5.073, 0.629, 12.806], [6.334, 0.602, 7.287], [10.339, 8.684, 9.456], [2.645, 6.038, 13.164], [9.094, 3.776, 11.506], [1.274, 9.764, 11.761], [8.33, 4.993, 7.989], [7.31, 4.896, 9.254], [10.124, 1.985, 9.433], [4.037, 8.492, 9.866], [7.675, 10.39, 11.279], [1.148, 1.565, 12.878], [10.016, 8.405, 7.878], [2.273, 7.023, 7.107], [2.165, 5.665, 6.209], [3.488, 5.0, 12.314], [5.89, 4.426, 8.573], [10.462, 2.546, 6.286], [2.137, 4.033, 8.278], [7.879, 7.685, 6.064], [5.688, 6.61, 11.366], [8.198, 4.75, 6.373], [9.816, 9.944, 7.377], [5.176, 10.099, 6.735], [4.969, 8.501, 6.957], [7.59, 0.715, 6.268], [8.443, 3.023, 14.435], [6.486, 6.18, 9.996], [8.616, 7.689, 7.501], [5.832, 1.616, 10.504], [10.257, 6.144, 10.885], [1.08, 8.673, 10.577], [2.608, 6.528, 8.632], [10.223, 3.173, 10.529], [9.007, 10.452, 6.052], [0.711, 7.349, 11.43], [3.0, 4.81, 10.733], [7.261, 0.858, 10.098], [3.114, 1.173, 11.035], [3.49, 7.952, 6.512], [9.116, 0.781, 16.283], [8.898, 6.499, 10.204], [8.527, 1.688, 9.511], [6.541, 7.686, 12.166], [8.546, 9.016, 5.3], [9.907, 5.072, 12.117], [6.987, 0.029, 8.652], [0.841, 7.789, 7.156], [8.214, 6.169, 5.53], [1.482, 3.083, 5.925], [1.914, 9.413, 15.699], [4.635, 0.672, 11.276], [6.249, 7.796, 6.219], [5.566, 3.624, 7.174], [2.159, 5.168, 9.428], [4.268, 7.275, 10.869], [0.698, 0.975, 10.079], [2.477, 4.132, 6.693], [10.492, 2.224, 7.869], [8.586, 2.868, 12.749], [4.793, 9.762, 10.502], [2.457, 8.811, 9.696], [5.139, 5.326, 12.183], [5.664, 2.043, 7.487], [4.088, 3.887, 6.546], [4.992, 8.235, 8.546], [1.556, 0.891, 11.502], [6.736, 4.058, 6.126], [0.623, 5.419, 9.742], [9.41, 3.754, 5.943], [3.578, 0.398, 21.686], [3.748, 0.509, 19.555], [2.165, 5.654, 22.171], [2.407, 7.412, 17.716], [9.5, 9.737, 15.995], [8.786, 2.156, 23.651], [8.788, 9.152, 23.652], [2.724, 0.673, 17.877], [1.05, 0.405, 21.886], [6.301, 3.906, 21.886], [0.728, 9.155, 23.698], [8.778, 7.293, 19.398], [10.082, 0.404, 23.278], [5.53, 0.164, 18.597], [0.098, 7.622, 18.781], [2.166, 9.154, 22.171], [9.581, 3.931, 15.06], [8.787, 5.656, 23.653], [0.217, 6.953, 16.242], [8.662, 3.906, 19.477], [7.522, 2.05, 20.003], [4.738, 2.439, 19.492], [7.749, 5.65, 20.101], [8.386, 1.417, 14.952], [3.395, 7.396, 19.44], [6.206, 2.127, 18.127], [8.829, 7.399, 21.694], [3.536, 9.152, 23.644], [8.83, 0.4, 21.695], [0.728, 2.155, 23.699], [0.549, 8.797, 16.994], [2.749, 9.21, 20.015], [4.264, 4.58, 16.554], [6.302, 0.407, 21.886], [3.577, 3.902, 21.688], [1.049, 3.904, 21.883], [4.83, 7.404, 23.273], [7.017, 3.678, 14.693], [7.418, 9.155, 22.179], [2.164, 2.155, 22.171], [7.943, 9.179, 19.899], [5.976, 2.155, 23.699], [9.773, 5.186, 18.427], [4.291, 5.126, 18.462], [10.008, 2.297, 19.471], [4.829, 0.403, 23.271], [10.082, 3.904, 23.277], [8.904, 0.493, 19.557], [2.287, 2.001, 20.079], [1.051, 7.404, 21.885], [6.303, 7.406, 21.888], [3.237, 3.875, 19.589], [4.83, 3.904, 23.272], [5.976, 5.654, 23.7], [5.309, 5.936, 15.792], [6.308, 8.966, 17.686], [1.776, 3.712, 18.17], [7.416, 2.156, 22.178], [3.535, 2.152, 23.642], [3.536, 5.656, 23.643], [0.729, 5.653, 23.698], [10.082, 7.404, 23.277], [4.997, 2.707, 16.704], [1.074, 5.816, 17.618], [3.579, 7.4, 21.686], [5.138, 7.925, 18.817], [2.293, 5.692, 20.042], [8.827, 3.903, 21.695], [7.417, 5.655, 22.18], [5.976, 9.157, 23.699], [1.051, 1.773, 18.233], [7.809, 7.592, 17.685], [5.797, 3.034, 12.805], [7.86, 5.483, 16.189], [1.213, 0.008, 14.161], [7.99, 0.753, 17.567], [2.38, 5.126, 16.077], [0.039, 10.377, 18.572], [3.505, 3.584, 13.068], [6.757, 9.65, 13.575], [10.435, 1.679, 16.575], [7.423, 3.71, 17.943], [3.52, 10.28, 16.358], [7.616, 8.374, 9.989], [5.462, 9.212, 15.978], [3.26, 7.358, 15.083], [1.24, 3.925, 13.997]]}, "structure_after_r2SCAN": {"cell_angstrom": [10.5, 10.5, 29.0], "elements": "O O O Si O O Si O O Si Si Si O O Si Si O Si O Si O Si Si Si O O Si O Si O O O Si Si O O Si O O Si O O Si O O O O O O O O O O Si O Si Si O O Si O O O O O O O O Si O O O O Hf Hf O O O O O O O O Hf Hf O O Hf O O O Hf O O O O Hf Hf O O O O Hf O Hf O O O Hf O Hf Hf O O O O O Hf Hf Hf O O O Hf Hf O O Hf O Hf O O O Hf O Hf O O O O Hf O Hf O Sr Sr Li O O O O Sr O O Li Sr O Sr Sr", "tags": "011011110011110001000010000011011101011110111101000011001110011110001010212112212221211212111111112222111222212212111221122122111222221121122211111111111111111", "positions_angstrom": [[9.99, 1.163, 5.497], [7.668, 4.018, 10.578], [5.064, 0.624, 12.758], [6.334, 0.602, 7.287], [10.357, 8.723, 9.447], [2.653, 6.088, 12.813], [9.062, 3.807, 11.407], [1.253, 9.873, 11.748], [8.33, 4.993, 7.989], [7.31, 4.896, 9.254], [10.101, 2.042, 9.41], [4.045, 8.45, 9.877], [7.709, 10.39, 11.246], [1.191, 1.731, 12.773], [10.016, 8.405, 7.878], [2.273, 7.023, 7.107], [2.165, 5.665, 6.209], [3.649, 5.012, 12.254], [5.89, 4.426, 8.573], [10.462, 2.546, 6.286], [2.137, 4.033, 8.278], [7.879, 7.685, 6.064], [5.796, 6.618, 11.335], [8.198, 4.75, 6.373], [9.816, 9.944, 7.377], [5.176, 10.099, 6.735], [4.969, 8.501, 6.957], [7.59, 0.715, 6.268], [8.474, 2.868, 14.203], [6.578, 6.231, 9.945], [8.616, 7.689, 7.501], [5.826, 1.576, 10.441], [10.288, 6.174, 10.951], [1.032, 8.715, 10.642], [2.608, 6.528, 8.632], [10.179, 3.355, 10.345], [9.007, 10.452, 6.052], [0.434, 7.531, 11.576], [3.352, 4.592, 10.643], [7.271, 0.848, 10.074], [3.139, 1.2, 10.964], [3.49, 7.952, 6.512], [9.073, 0.503, 15.791], [9.067, 6.377, 9.99], [8.515, 1.719, 9.505], [6.675, 7.671, 12.123], [8.546, 9.016, 5.3], [9.753, 5.116, 12.125], [6.987, 0.029, 8.652], [0.841, 7.789, 7.156], [8.214, 6.169, 5.53], [1.482, 3.083, 5.925], [1.837, 9.312, 15.257], [4.636, 0.643, 11.235], [6.249, 7.796, 6.219], [5.566, 3.624, 7.174], [2.356, 5.122, 9.478], [4.358, 7.234, 10.854], [0.696, 1.08, 10.066], [2.477, 4.132, 6.693], [10.492, 2.224, 7.869], [8.681, 2.741, 12.537], [4.783, 9.728, 10.495], [2.445, 8.72, 9.812], [5.293, 5.324, 12.15], [5.664, 2.043, 7.487], [4.088, 3.887, 6.546], [4.992, 8.235, 8.546], [1.584, 0.972, 11.45], [6.736, 4.058, 6.126], [1.005, 5.456, 10.217], [9.41, 3.754, 5.943], [3.525, 0.214, 21.081], [3.7, 0.356, 18.973], [2.113, 5.471, 21.566], [2.33, 7.277, 17.126], [9.36, 9.466, 15.403], [8.733, 1.972, 23.046], [8.735, 8.968, 23.047], [2.7, 0.55, 17.293], [0.998, 0.222, 21.281], [6.249, 3.723, 21.281], [0.676, 8.972, 23.093], [8.777, 7.053, 18.859], [10.029, 0.221, 22.673], [5.49, -0.025, 18.085], [0.104, 7.443, 18.275], [2.114, 8.971, 21.566], [9.603, 3.729, 14.896], [8.734, 5.473, 23.048], [0.091, 6.721, 15.725], [8.581, 3.713, 18.897], [7.459, 1.864, 19.426], [4.68, 2.232, 18.907], [7.644, 5.455, 19.509], [8.285, 1.244, 14.555], [3.268, 7.28, 18.872], [6.12, 1.954, 17.522], [8.777, 7.216, 21.089], [3.484, 8.969, 23.039], [8.777, 0.217, 21.09], [0.675, 1.972, 23.094], [0.462, 8.57, 16.458], [2.643, 9.07, 19.423], [4.218, 4.24, 15.612], [6.25, 0.224, 21.281], [3.524, 3.718, 21.083], [0.996, 3.721, 21.278], [4.777, 7.221, 22.668], [7.066, 3.58, 14.386], [7.365, 8.972, 21.574], [2.112, 1.972, 21.566], [7.844, 8.982, 19.314], [5.923, 1.972, 23.094], [9.693, 5.081, 17.955], [4.234, 4.629, 17.609], [9.923, 2.098, 18.849], [4.776, 0.22, 22.666], [10.029, 3.721, 22.672], [8.827, 0.305, 18.989], [2.215, 1.816, 19.474], [0.998, 7.22, 21.28], [6.25, 7.223, 21.283], [3.185, 3.678, 18.906], [4.777, 3.721, 22.667], [5.924, 5.471, 23.095], [5.28, 5.734, 15.204], [6.278, 8.76, 17.282], [1.608, 3.511, 17.584], [7.364, 1.972, 21.573], [3.482, 1.969, 23.036], [3.484, 5.472, 23.038], [0.677, 5.47, 23.093], [10.029, 7.22, 22.672], [4.974, 2.344, 16.003], [1.028, 5.624, 17.093], [3.526, 7.217, 21.081], [5.054, 7.648, 18.271], [2.288, 5.513, 19.389], [8.774, 3.72, 21.09], [7.364, 5.472, 21.575], [5.923, 8.974, 23.094], [0.989, 1.57, 17.654], [7.814, 7.444, 17.17], [5.876, 2.969, 12.566], [7.81, 5.434, 15.742], [1.016, 0.154, 14.085], [7.941, 0.527, 17.041], [2.339, 5.008, 15.577], [-0.055, 10.163, 17.984], [3.699, 3.762, 13.308], [6.855, 9.665, 13.534], [10.471, 1.313, 15.928], [7.371, 3.506, 17.358], [3.491, 10.332, 15.753], [7.774, 8.355, 10.019], [5.458, 9.016, 15.553], [3.402, 7.364, 14.802], [1.132, 4.069, 13.693]]}, "run_times": ["melt and quench of 2 cells with the learned potential PET-MAD, 64 runs (159 atoms): 2,457 to 6,247 s each on 4 vCPUs (AMD EPYC, Intel Xeon).", "r²SCAN relaxation, 128 runs (159 atoms): 148 to 805 s each on 16 vCPUs (AMD EPYC, Intel Xeon).", "HSE06 single point, 4 runs (159 atoms): 485 to 818 s each on 16 vCPUs (AMD EPYC, Intel Xeon)."]}